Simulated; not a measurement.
{"formula": "C12H16Te2", "space_group": "P2_1", "property": "relaxed structure and formation energy", "method": {"name": "r²SCAN+rVV10", "program": "dft", "known_error": "On molecular and organic crystals with hydrogen in our tests, none with a Hubbard U, it put 14 formation energies 0.1 eV per atom below their measured enthalpies, and made volumes 5% too small, on average. Its competing phases and elements may have used any of our builds. Put on one zero, their energies agreed within 0.13 meV per atom in nine of ten, but about one magnetic run in fifty ended in another state."}, "notes": ["The values with spin–orbit coupling rest on a further run, with no atom moved. All the others leave it out.", "The hull is built from a list of measured and predicted phases of these elements, in the same method. Most of those were relaxed by a learned potential and then loosely by DFT, which in a few left the potential's cell as it was.", "The formation energy leaves out zero-point energy, which matters with so much hydrogen.", "The cohesive energy is relative to free atoms, and not to free molecules.", "An organic compound can lie far above the hull and still keep, since its bonds change only over high barriers.", "The groups are judged by their atoms' distances, and leave out bonds to metals.", "A label such as C1 counts that element's sites, in the structure's order.", "Our list of phases has no other structure of this formula, so none was compared.", "In a crystal of molecules, the gap in r²SCAN+rVV10 was typically 35 to 45% narrower than by G₀W₀ in our tests."], "structure": {"cell": {"a": 9.751, "b": 4.541, "c": 14.455, "beta": 104.96}, "sites": [["C", "2a", 0.0071, 0, 0.1547], ["C", "2a", 0.0316, 0.9288, 0.692], ["C", "2a", 0.0496, 0.5483, 0.3757], ["C", "2a", 0.1088, 0.1933, 0.1181], ["C", "2a", 0.1506, 0.6921, 0.4544], ["C", "2a", 0.2133, -0.0028, 0.0853], ["C", "2a", 0.2642, 0.8708, 0.4224], ["C", "2a", 0.3593, 0.687, 0.3763], ["C", "2a", 0.4197, 0.1897, 0.6885], ["C", "2a", 0.4536, 0.4283, 0.1466], ["C", "2a", 0.4769, 0.8701, 0.3529], ["C", "2a", 0.4872, 0.0478, 0.7786], ["H", "2a", 0.0486, 0.3445, 0.8997], ["H", "2a", 0.0507, 0.3322, 0.0591], ["H", "2a", 0.06, 0.8743, 0.2182], ["H", "2a", 0.0928, 0.8372, 0.4919], ["H", "2a", 0.1655, 0.3428, 0.1745], ["H", "2a", 0.1599, 0.8432, 0.0296], ["H", "2a", 0.2021, 0.5257, 0.5073], ["H", "2a", 0.2118, 1.0438, 0.3731], ["H", "2a", 0.2799, 0.8693, 0.1437], ["H", "2a", 0.2953, 0.5833, 0.3108], ["H", "2a", 0.33, 0.9832, 0.4855], ["H", "2a", 0.3347, 0.3329, 0.6996], ["H", "2a", 0.3676, 0.0211, 0.6367], ["H", "2a", 0.4063, 0.5054, 0.4242], ["H", "2a", 0.4311, 0.0452, 0.3023], ["H", "2a", 0.4616, 0.4795, 0.5819], ["Te", "2a", 0.1647, 0.731, 0.807], ["Te", "2a", 0.3599, 0.2285, 0.0205]], "relaxed_in": "r²SCAN+rVV10", "before_relaxation": {"source": "a measured one from the Crystallography Open Database", "space_group": "P2_1", "cell": {"a": 9.826, "b": 4.732, "c": 14.547, "beta": 103.73}, "sites": [["C", "2a", 0.0042, 0, 0.1557], ["C", "2a", 0.0306, 0.9219, 0.6913], ["C", "2a", 0.0447, 0.5272, 0.3731], ["C", "2a", 0.1072, 0.186, 0.1193], ["C", "2a", 0.1441, 0.673, 0.4532], ["C", "2a", 0.2114, 0.0013, 0.0851], ["C", "2a", 0.2562, 0.843, 0.4235], ["C", "2a", 0.3533, 0.6747, 0.3762], ["C", "2a", 0.4298, 0.1772, 0.6914], ["C", "2a", 0.45, 0.4265, 0.1484], ["C", "2a", 0.4688, 0.853, 0.3511], ["C", "2a", 0.4942, 0.0394, 0.7811], ["H", "2a", 0.0368, 0.3603, 0.8938], ["H", "2a", 0.0555, 0.3057, 0.0667], ["H", "2a", 0.0564, 0.8939, 0.2117], ["H", "2a", 0.0899, 0.8004, 0.4851], ["H", "2a", 0.1575, 0.3115, 0.1707], ["H", "2a", 0.1587, 0.8666, 0.0377], ["H", "2a", 0.1897, 0.5292, 0.4998], ["H", "2a", 0.2103, 0.9924, 0.3792], ["H", "2a", 0.2647, 0.8895, 0.1393], ["H", "2a", 0.2968, 0.587, 0.3177], ["H", "2a", 0.3139, 0.9377, 0.4802], ["H", "2a", 0.3537, 0.3021, 0.7012], ["H", "2a", 0.3868, 0.0304, 0.645], ["H", "2a", 0.3969, 0.5204, 0.4191], ["H", "2a", 0.4255, 0.0005, 0.3051], ["H", "2a", 0.4778, 0.4492, 0.5911], ["Te", "2a", 0.1644, 0.7302, 0.8057], ["Te", "2a", 0.3592, 0.2288, 0.0226]]}}, "values": {"formation_energy_eV_per_atom": 0.102, "energy_above_hull_meV_per_atom": 274, "cohesive_energy_eV_per_atom": 4.39, "band_gap_eV": 3.06, "gap_is_direct": false, "least_direct_gap_eV": 3.07, "density_g_per_cm3": 2.23, "volume_Å3_per_atom": 10.31, "magnetic_order": "none", "formation_energy_with_spin_orbit_eV_per_atom": 0.104, "band_gap_with_spin_orbit_eV": 3.06, "least_direct_gap_with_spin_orbit_eV": 3.06, "covalent_groups_of_non_metals_per_formula_unit": {"C12H16Te2": 1}, "dimensions_of_bonding": 0, "is_polar": true, "nearest_neighbours_Å": {"C–H": 1.09, "C–C": 1.21, "C–Te": 2.03}, "neighbours": {"C1 and C6": "2 H at 1.09 Å (108° apart), 1 C at 1.52 Å and 1 Te at 2.17 Å (C–C–Te 115°)", "C2 and C10": "1 C at 1.21 to 1.22 Å and 1 Te at 2.03 to 2.04 Å (C–C–Te 178 to 179°)", "C3 and C12": "2 C (1 at 1.21 to 1.22 and 1 at 1.45 Å) (178 to 179° apart)", "C4, C5, C7, C8, C9 and C11": "2 H at 1.09 to 1.10 Å (106° apart) and 2 C at 1.45 to 1.54 Å (C–C–C 109 to 114°)", "H1, H2, H3, H4, H5, H6, H7, H8, H9, H10, H11, H12, H13, H14, H15 and H16": "1 C at 1.09 to 1.10 Å", "Te1 and Te2": "2 C at 2.03 to 2.17 Å (91 to 93° apart)"}, "lowest_mixture_of_other_formulas": [{"formula": "CH4", "space_group": "I-43m", "share_of_atoms": 0.667, "formation_energy_eV_per_atom": -0.258, "structure_is_from": "the Materials Project"}, {"formula": "C", "share_of_atoms": 0.267}, {"formula": "Te", "share_of_atoms": 0.067}], "energy_above_that_mixture_meV_per_atom": 274}, "measured": ["Measured at 200 K: a = 9.826 Å, b = 4.732 Å, c = 14.547 Å and β = 103.73° (Schulte et al., Organic & Biomolecular Chemistry, 2003; COD 7151464). The relaxed volume is 5.9% smaller. In the measured cell, the relaxed fractional coordinates put every atom but H within 0.13 Å of its measured place, and every H within 0.24 Å. A measured place of H is often rough, above all where it was found with X-rays, which hardly see H and put it too near the atom that it is bonded to. One C atom's nearest C in the measured crystal lies at 1.16 Å, and in the relaxed one those two lie 1.22 Å apart. Either the calculation or the measurement may be at fault, since published coordinates are often much less sure than the cell."], "notes_on_the_results": {"notes": ["DFT reaches this structure both by itself and after a learned potential has taken the relaxation's first steps. No distortion of lower symmetry was looked for, except any that an order of spins or orbitals brings, so the crystal may be unstable against one.", "Its volume ends 6% smaller than in the measured structure from which it began. The calculation leaves out thermal and zero-point expansion.", "The strongest bonds, judged by their lengths, form separate C₁₂H₁₆Te₂ groups, and the shortest contact between those is H–H at 2.12 Å. Between atoms other than H it is C–C at 3.45 Å.", "The formation energy is relative to graphite, H₂ molecules and trigonal Te.", "No moments survive from a start with parallel spins.", "The band gap is indirect, from Γ to the zone-boundary point k = (0.5, 0, −0.5). The least direct gap lies at the zone-boundary point k = (0.5, 0, −0.5). Here k is in the reciprocal axes of the conventional cell."]}, "run_times": {"relaxation_and_ground_state": ["The learned potential PET-MAD, first guess at the structure, which DFT may not use (60 atoms): 33 s on 4 vCPUs (AMD EPYC).", "r²SCAN+rVV10 single point, 3 runs (60 atoms): from 8 s (15 k-points) to 23 s (16 k-points, spin-polarised) on 16 vCPUs (Intel Xeon), summing to 48 s.", "r²SCAN+rVV10 relaxation, 3 runs (60 atoms): from 31 s (16 k-points, 11 steps) to 34 s (60 k-points, 2 steps) on 16 vCPUs (Intel Xeon), summing to 97 s.", "r²SCAN+rVV10 single point with band energies, 2 runs (60 atoms, 18 k-points): 37 s (bands at 39 k-points) and 78 s (bands at 55 k-points) on 16 vCPUs (Intel Xeon).", "r²SCAN+rVV10+SOC single point with band energies (60 atoms, 15 k-points, bands at 10 k-points): 36 s on 16 vCPUs (Intel Xeon).", "Together these used 81 vCPU-minutes."]}}